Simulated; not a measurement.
{"formula": "EuRuB4", "space_group": "Pbam", "property": "relaxed structure and formation energy", "method": {"name": "r²SCAN", "program": "dft", "known_error": "On alloys and other crystals with few anions or none in our tests, it missed measured formation enthalpies by 0.05 eV per atom and volumes by 1.5% on average. Its competing phases and elements may have used one too. Put on one zero, their energies agreed within 0.13 meV per atom in nine of ten, but about one magnetic run in fifty ended in another state."}, "notes": ["A learned potential took the relaxation's first steps, and DFT finished it. No distortion of lower symmetry was looked for, except any that an order of spins or orbitals brings, so the crystal may be unstable against one.", "The hull is built from a list of measured and predicted phases of these elements, in the same method. Most of those were relaxed by a learned potential and then loosely by DFT, which in a few left the potential's cell as it was.", "In our tests the cohesive energies of 22 transition metals missed by 0.4 eV per atom on average, and a compound carries its elements' errors in proportion.", "The states at the Fermi level are averaged over about 0.1 eV.", "A label such as B1 counts that element's sites, in the structure's order.", "Our list of phases has no other structure of this formula, so none was compared.", "r²SCAN puts Eu's filled 4f levels too high, which narrows the gap of a compound of divalent Eu or closes it, and its volume can be 5% too small. It also binds trivalent Eu too weakly, by about 0.6 eV for each Eu atom beyond its usual error, in our test against measurement.", "r²SCAN can choose the wrong magnetic order in a metal."], "caution": "Some of these results are doubtful; see the notes after them.", "values": {"formation_energy_eV_per_atom": -0.483, "energy_above_hull_meV_per_atom": 33, "cohesive_energy_eV_per_atom": 6.02, "band_gap_eV": 0.0, "states_at_fermi_level_per_eV_per_atom": 0.43, "unenhanced_sommerfeld_coefficient_mJ_per_K2_per_mol_of_atoms": 1.01, "density_g_per_cm3": 7.85, "volume_Å3_per_atom": 10.45, "magnetic_order": "ferromagnetic", "kind_of_order_is_decided_in_this_method": true, "net_moment_μB_per_formula_unit": 6.25, "dimensions_of_bonding": 3, "is_polar": false, "nearest_neighbours_Å": {"B–B": 1.72, "Ru–B": 2.28, "Eu–B": 2.67}, "neighbours": {"Eu": "14 B at 2.67 to 2.79 Å, 4 Ru (1 at 3.03, 1 at 3.04 and 2 at 3.14 Å) and 5 Eu (2 at 3.58, 2 at 3.80 and 1 at 3.82 Å)", "Ru": "10 B at 2.28 to 2.39 Å, 1 Ru at 2.64 Å and 4 Eu (1 at 3.03, 1 at 3.04 and 2 at 3.14 Å)", "B1": "3 B (1 at 1.76, 1 at 1.86 and 1 at 1.87 Å), 2 Ru at 2.35 Å and 4 Eu (2 at 2.74 and 2 at 2.79 Å)", "B2": "3 B (1 at 1.72, 1 at 1.75 and 1 at 1.76 Å), 4 Ru (2 at 2.38 and 2 at 2.39 Å) and 2 Eu at 2.67 Å", "B3": "3 B (1 at 1.75, 1 at 1.82 and 1 at 1.84 Å), 2 Ru at 2.35 Å and 4 Eu at 2.77 Å", "B4": "3 B (1 at 1.84, 1 at 1.86 and 1 at 1.87 Å), 2 Ru at 2.28 Å and 4 Eu (2 at 2.76 and 2 at 2.79 Å)"}, "lowest_mixture_of_other_formulas": [{"formula": "EuB6", "space_group": "Pm-3m", "share_of_atoms": 0.473, "formation_energy_eV_per_atom": -0.55, "structure_is_from": "the Materials Project"}, {"formula": "Eu2Ru3B5", "space_group": "C2", "share_of_atoms": 0.451, "formation_energy_eV_per_atom": -0.486, "structure_is_by_analogy": true}, {"formula": "Eu2Ru7B8", "space_group": "P4_2/m", "share_of_atoms": 0.077, "formation_energy_eV_per_atom": -0.485, "structure_is_by_analogy": true}], "energy_above_that_mixture_meV_per_atom": 33}, "structure": {"cell": {"a": 6.016, "b": 11.653, "c": 3.578}, "sites": [["Eu", "4g", 0.1272, 0.1504, 0], ["Ru", "4g", 0.1356, 0.4108, 0], ["B", "4h", 0.0247, 0.6899, 0.5], ["B", "4h", 0.1115, 0.5461, 0.5], ["B", "4h", 0.1387, 0.9688, 0.5], ["B", "4h", 0.2165, 0.8159, 0.5]], "relaxed_in": "r²SCAN", "before_relaxation": {"source": "a calculated one from the Materials Project", "space_group": "Pbam", "cell": {"a": 6.039, "b": 11.691, "c": 3.589}, "sites": [["Eu", "4g", 0.1279, 0.1504, 0], ["Ru", "4g", 0.1354, 0.4112, 0], ["B", "4h", 0.024, 0.6904, 0.5], ["B", "4h", 0.1114, 0.5462, 0.5], ["B", "4h", 0.138, 0.9687, 0.5], ["B", "4h", 0.2155, 0.8158, 0.5]]}}, "notes_on_the_results": {"notes": ["The formation energy is relative to distorted bcc Eu (antiferromagnetic in r²SCAN), hcp Ru and α-rhombohedral B.", "The relaxed crystal is itself among the listed phases, one from the Materials Project, and the Materials Project or the COD lists a sample in its space group.", "Its Eu has a moment of about 6 μB, which marks it as trivalent, or nearly so. The real trivalent ion has no moment in its ground state, since its orbital moment, which is left out here, cancels its spin. r²SCAN also puts its one empty majority-spin 4f level at or just above the Fermi level, which closes any real gap or makes it far too narrow."]}, "run_times": {"relaxation_and_ground_state": ["The learned potential PET-OMat, first guess at the structure, which DFT may not use (24 atoms): 12 s on 4 vCPUs (AMD EPYC).", "r²SCAN single point (24 atoms, 48 k-points, spin-polarised): 31 s on 4 vCPUs (AMD EPYC).", "r²SCAN single point, 20 runs (spin-polarised): from 16 s (24 atoms, 180 k-points, light settings) to 2.3 min (96 atoms, 96 k-points) on 16 vCPUs (AMD EPYC), summing to 14 min.", "r²SCAN relaxation, 2 runs (spin-polarised): 36 s (24 atoms, 160 k-points, 6 steps) and 91 s (48 atoms, 192 k-points, 4 steps) on 16 vCPUs (AMD EPYC).", "r²SCAN single point with band energies (24 atoms, 384 k-points, bands at 190 k-points, spin-polarised): 61 s on 16 vCPUs (AMD EPYC).", "Together these used 4.6 vCPU-hours."]}}